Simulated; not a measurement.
{"formula": "Sr2P6O17", "space_group": "P2_1", "property": "point defect", "of": {"defect": "interstitial Sr"}, "method": {"name": "r²SCAN supercell at one k-point, searched from several starting structures in PBEsol, corrected for its size, and set against HSE06's band edges", "program": "VASP 6.6.1, with our DFT code for the band edges and the permittivity, and pydefect 0.10.1 for the correction"}, "notes": ["Charges from +2 to 0 were calculated, in a supercell of 100 atoms whose images lie 8.7 Å apart. There, at one mean-value k-point, away from Γ, VASP relaxed seven defect structures with PBEsol, and then, with r²SCAN, the best at each charge that the defect held. A relaxation stops, often at its first step in the second functional, once it is predicted to gain under 4 meV more in the first or 8 meV in the second, and that gain is counted. One that runs out of steps may have up to 50 meV left. The size correction (after Kumagai and Oba) uses a static permittivity of 5.6 to 7.1 by axis.", "Only its likeliest places were calculated, so a lower one may have been missed. Only the nearest neighbours are listed, so longer bonds may be left out. HSE06 often makes so wide a gap too narrow, by a few tenths of an eV or, in the widest, by over 2 eV, so levels may lie further from one edge or both than is given, and one just inside the true gap may be missed. The edges' error also passes into the formation energies of charged states, and of those with a shallow or localised carrier.", "The remaining notes are on the crystal's structure and ground state.", "The gap in r²SCAN is typically 20 to 30% too narrow, by our tests."], "caution": "Some of these results are doubtful; see the notes after them.", "structure": {"cell": {"a": 7.189, "b": 13.318, "c": 7.204, "beta": 105.33}, "sites": [["Sr", "2a", 0.19, 0, 0.3784], ["Sr", "2a", 0.2155, 0.7143, 0.6716], ["P", "2a", 0.0134, 0.7799, 0.1016], ["P", "2a", 0.2425, 0.4595, 0.0228], ["P", "2a", 0.2592, 0.4911, 0.4466], ["P", "2a", 0.318, 0.2695, 0.4985], ["P", "2a", 0.3243, 0.9666, 0.8817], ["P", "2a", 0.34, 0.1811, 0.8839], ["O", "2a", 0.079, 0.8212, 0.3], ["O", "2a", 0.0946, 0.552, 0.4727], ["O", "2a", 0.1238, 0.1846, 0.8908], ["O", "2a", 0.1443, 0.5239, 0.8617], ["O", "2a", 0.1464, 0.7505, 0.9882], ["O", "2a", 0.1521, 0.3537, 0.031], ["O", "2a", 0.1693, 0.1924, 0.4134], ["O", "2a", 0.2064, 0.3754, 0.4618], ["O", "2a", 0.2269, 0.979, 0.0359], ["O", "2a", 0.2553, 0.5065, 0.2223], ["O", "2a", 0.2469, 0.9033, 0.7091], ["O", "2a", 0.3517, 0.076, 0.7856], ["O", "2a", 0.3634, 0.2614, 0.7338], ["O", "2a", 0.4564, 0.5155, 0.5623], ["O", "2a", 0.455, 0.435, 0.0198], ["O", "2a", 0.479, 0.1921, 0.0709], ["O", "2a", 0.4942, 0.7748, 0.5459]], "relaxed_in": "r²SCAN", "starting_structure": "a measured one from the Crystallography Open Database"}, "values": {"host_band_gap_eV": 7.49, "stable_charges": [2, 0], "further_charges_may_be_stable": true, "transition_levels": [{"charges": "+2/0", "above_valence_band_eV": 3.96, "below_conduction_band_eV": 3.52}], "formation_energy_with_fermi_level_at_valence_band_top_eV": {"+2": -3.11, "0": 4.81}, "formation_energy_with_fermi_level_in_mid_gap_eV": 4.37, "growth_for_these_energies": {"favours_the_defect": "most", "chemical_potentials_from_elements_at_0_K_eV": {"Sr": -6.52}, "in_equilibrium_with": ["elemental P", "solid SrP₂O₆ from the Materials Project"]}, "opposite_growth": {"chemical_potentials_from_elements_at_0_K_eV": {"Sr": -8.82}, "in_equilibrium_with": ["O₂ gas at 1000 K and 1 bar", "solid P₂O₅ from the Materials Project"], "adds_to_formation_energy_eV": 2.3}}, "ground_state": {"method": "r²SCAN", "program": "our DFT code", "energy_above_hull_meV_per_atom": 0, "magnetic_order": "none"}, "notes_on_the_results": {"notes": ["Aligned by the mean electrostatic potential, HSE06's valence-band top lies 0.85 eV below r²SCAN's, and its conduction-band bottom 0.37 eV above r²SCAN's, whose gap is 6.26 eV with the supercell's settings. Unless it is said below, a deep level stays put while those edges move, so its depth changes by that edge's shift.", "The level (+2/0) takes more than one electron at once (negative U), and there the charge +1 lies 1.17 eV higher.", "At a charge of +2, it has 8 O at 2.40 to 2.72 Å, and one Sr atom has moved 1.0 Å away from it. At a charge of 0, it has 6 O at 2.37 to 2.74 Å and 1 P at 2.88 Å, and one O atom has moved 1.6 Å away from it.", "From its element at 0 K, whatever else that would form, it costs 6.52 eV less.", "At a charge of +2 and 0 at least one starting structure didn't settle, or rearranged the whole cell, and is left out. No run was made at a negative charge, since the search stops where PBEsol shows no level of the defect's own for more electrons, so such a state isn't ruled out.", "With the Fermi level at the valence-band top, the formation energy is 2.02 eV at a charge of +1. By these runs that charge is never stable.", "O₂ is taken as no richer than at 1000 K and 1 bar, and all else is at 0 K. With the Fermi level less than 1.56 eV above the valence-band top its energy is below zero, so it would form until it had pushed the Fermi level back."], "on_the_method": {"known_error": "This sort of defect wasn't checked systematically, but donors' levels deeper than 0.1 eV were 0.4 eV from measured ones on average, and anion vacancies' 0.6 eV; formation energies were 0.5 eV off for Schottky and Frenkel pairs, nearly all in halides, and a like calculation of neutral oxygen vacancies was 0.8 eV off."}}, "run_times": {"this_property": ["Our DFT code, r²SCAN single point (50 atoms, 20 k-points): 15 s on 16 vCPUs (AMD EPYC).", "Our DFT code, HSE06 single point with band energies (50 atoms, 12 k-points, bands at 1 k-point): 4.1 min on 32 vCPUs (AMD EPYC).", "Our DFT code, r²SCAN single point with band energies (50 atoms, 32 k-points, bands at 4 k-points): 25 s on 16 vCPUs (AMD EPYC).", "Our DFT code, r²SCAN DFPT Γ-point phonons, permittivity and Born charges with their ground state (50 atoms, 20 k-points, further k-points of its own for the field's response): 7.2 min on 16 vCPUs (AMD EPYC).", "pydefect, finite-size charge corrections, 6 runs: 2 to 3 s each on 4 vCPUs (AMD EPYC), summing to 13 s.", "Its runs, timed or not, include those on the perfect crystal, and any on an element, but not those behind its hull of competing phases."]}}